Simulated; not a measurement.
{"formula": "Ba3MgTa2O9", "space_group": "P-3m1", "property": "an insulator's gap by self-consistent GW, with excitons in the screening", "method": {"name": "QSGW with the vertex, starting from the crystal as relaxed in r²SCAN", "program": "VASP 6.6.1; our DFT code", "as_run": ["QSGW with the vertex, by VASP on top of our DFT code's G₀W₀, on the structure that r²SCAN relaxed in our DFT code, without spin–orbit coupling or phonons. Starting from HSE06, the levels and orbitals are iterated in both G and the screening, first plainly and then with the attraction between electrons and holes in the screening."], "by_quantity": ["band gap, least direct gap: QSGW with the vertex"], "in_general": "Quasiparticle self-consistent GW, with a vertex that adds the attraction between electrons and holes to its screening, and so removes most of plain QSGW's excess. A like method missed measured gaps by 0.3 eV on average over 101 crystals (Großmann and colleagues, 2025). Spin–orbit coupling and phonons, which both narrow gaps, are left out. Our DFT code calculates the first step and VASP the further cycles. Our own scripts extrapolate the first step in plane waves and k-points, add the cycles' change, corrected for their coarse mesh, and interpolate onto denser bands.", "caveats": ["The vertex's step is from 8 k-points, with 48 filled bands and 26 empty ones. The numerical error is about ±0.34 eV, its largest part from the vertex's bands and cycles."]}, "notes": ["QSGW with the vertex, by VASP on top of our DFT code's G₀W₀, on the structure that r²SCAN relaxed in our DFT code, without spin–orbit coupling or phonons. Starting from HSE06, the levels and orbitals are iterated in both G and the screening, first plainly and then with the attraction between electrons and holes in the screening.", "The attraction between electrons and holes makes the electrons screen more strongly, and that is what narrows the gap.", "Spin–orbit coupling on Ta can narrow the gap by tenths of an eV or more where its p or d states form a band edge, above all a degenerate one."], "structure": {"cell": {"a": 5.781, "c": 7.102}, "sites": [["Ba", "1a", 0, 0, 0], ["Ba", "2d", "1/3", "2/3", 0.3363], ["Mg", "1b", 0, 0, 0.5], ["Ta", "2d", "1/3", "2/3", 0.823], ["O", "3e", 0.5, 0, 0], ["O", "6i", 0.1719, 0.8281, 0.6752]], "relaxed_in": "r²SCAN", "starting_structure": "a measured one from the Crystallography Open Database"}, "values": {"band_gap_by_QSGW_with_the_vertex_in_eV": 6.25, "least_direct_gap_by_QSGW_with_the_vertex_in_eV": 6.5}, "notes_on_the_results": {"notes": ["Band gap by QSGW with the vertex: 6.25 eV, indirect, from A to Γ. The least direct gap is 6.50 eV, at Γ.", "Between the two edge states HSE06 gives a gap of 4.88 eV, one step of GW from it gives 5.77, QSGW gives 6.58 and QSGW with the vertex gives 6.25."], "on_the_method": {"uncertainty_of_the_calculation": {"band gap": "0.34 eV"}}}, "run_times": {"this_calculation": ["Our DFT code, G₀W₀@HSE06 quasiparticle energies with their ground state (15 atoms, 18 k-points, 527 bands, 100 eV screening cutoff): 24 min on 4 vCPUs (AMD EPYC).", "Our DFT code, G₀W₀@HSE06 quasiparticle energies with their ground state (15 atoms, 36 k-points, 527 bands, 100 eV screening cutoff): 3.2 min on 16 vCPUs (AMD EPYC).", "Our DFT code, G₀W₀@r²SCAN quasiparticle energies with their ground state, 3 runs (15 atoms, 2×2×2 k-mesh): from 56 s (527 bands, 100 eV screening cutoff) to 9.3 min (1,063 bands, 165 eV screening cutoff) on 4 vCPUs (AMD EPYC), summing to 12 min.", "Our DFT code, G₀W₀@r²SCAN quasiparticle energies with their ground state (15 atoms, 2×2×2 k-mesh, 2,031 bands, 260 eV screening cutoff): 19 min on 16 vCPUs (Intel Xeon).", "Our DFT code, r²SCAN single point with band energies (15 atoms, 4×4×4 k-mesh, bands at 7 k-points): 5 s on 4 vCPUs (AMD EPYC)."]}}